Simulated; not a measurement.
{"title": "As in place of Ge, by its depth in H-covered Ge(001)-2×1", "sort": "surface segregation", "process": "epitaxy on Ge from the vapour, or its doping, pretreatment or contamination", "equation": "As (deep) + Ge (shallow) → As (shallow) + Ge (deep)", "surface": "H-covered Ge(001)-2×1: rows of dimers, four to a cell. Each dangling bond bears H.", "series": [{"series": "surface segregation, as the crystal changes (dopant: As; face: (001)-2×1; cover: H)", "what_changes": "the crystal", "here": "Ge, in a cell of four dimers"}, {"series": "surface segregation, as the dopant changes (crystal: Ge; face: (001)-2×1; cover: H; in a cell of four dimers)", "what_changes": "the dopant", "here": "As"}, {"series": "surface segregation, as the cover changes (dopant: As; crystal: Ge; face: (001)-2×1; in a cell of four dimers)", "what_changes": "the cover", "here": "H"}, {"series": "surface segregation, as the face changes (dopant: As; crystal: Ge; cover: H)", "what_changes": "the face", "here": "(001)-2×1, in a cell of four dimers"}], "method": {"slab": "The slab has 14 atomic layers, and was built at the bulk's r²SCAN+rVV10 lattice constants. Its lowest two layers are held, as is the underside's ending of H. The top's reconstruction and cover were chosen, and weren't tested against others. The dopant was relaxed from the lattice's sites. No other form, such as an interstitial, was searched for. For this record DFT relaxed all but the 32 held atoms of the slab's 136 (Ge₁₁₁AsH₂₄), in a periodic cell of 11.31 by 11.31 Å at 90° (1.28 nm²) that is 32.5 Å high.", "dft": "Plane-wave PAW DFT in our DFT code, with a cutoff of 510 eV (around which the plane waves fade out), a 2×2 mesh of k-points shifted from Γ by 0.5 and 0.5 of a step, Gaussian smearing of 0.02 eV and a dipole correction. Each gas is one molecule in a box, at the same cutoff. Structures were converged on r²SCAN+rVV10's own forces, to 0.03 eV/Å unless a doubt says otherwise, by our optimiser, in which a learned potential only chooses the next point. Each energy is then a single point with a search for lower electronic states, magnetic ones included. The values in HSE06-D3(BJ), rev-vdW-DF2 and RPBE are such single points on r²SCAN+rVV10's structures, and not those methods' own minima or saddles. RPBE has no dispersion term, so can put a state that dispersion binds, as it does a large adsorbed molecule, far too high.", "search": "Each slab was relaxed by DFT from the built lattice, with no search for rebuilt forms, so a lower form may exist."}, "known_errors": ["This sort of step missed our check against measurements. Against 6 measured segregation enthalpies on Si(001) and Ge(001), r²SCAN+rVV10 was off by 0.29 eV on average (53% of their mean size), and too low in 4. On the same structures the error was 0.30 eV (53%) in HSE06-D3(BJ), 0.26 eV (47%) in rev-vdW-DF2, 0.28 eV (51%) in RPBE. Of 9 differences over 0.3 eV between those cases, r²SCAN+rVV10 had the right sign in 8, and was off by 0.39 eV (72%) on average. The references are all one laboratory's, from growth that may not have reached equilibrium, and no compound was checked.", "On our structures, mostly of non-metals, VASP's single points repeated 133 of r²SCAN+rVV10's barriers to 0.008 eV on average (1% of their mean size), and 159 reaction energies to 0.012 eV (1%). A finer k-mesh moved such values by under 0.01 eV on average (under 1%), and by 0.17 eV at most.", "Segregation energies can depend more on the k-mesh than that average, where the dopant gives a carrier. A dopant can also give its carrier to the surface's own states, and its energy then needn't have levelled off by the deep reference's layer.", "Energies are electronic ones, extrapolated to no smearing, with no zero-point, thermal or entropy terms and no spin–orbit coupling. They hold for this slab and coverage, and the slab's size wasn't varied for this case."], "values": [{"quantity": "segregation energy to the top atomic layer", "definition": "The neutral slab's energy with the As atom there, less that with it in the ninth atomic layer, so it's negative where the shallower site is favoured. There is one As atom to 128 Å² of the face, so neither state is the dilute bulk's. In a covered site the As atom starts bonded to that site's H.", "eV": {"r²SCAN+rVV10": 0.07, "HSE06-D3(BJ)": 0.09, "rev-vdW-DF2": 0.06, "RPBE": 0.08}, "agreement": "The slab's 3 methods with dispersion agree on the sign, and span 0.03 eV. RPBE, without dispersion, has the same sign as r²SCAN+rVV10."}, {"quantity": "segregation energy to the second atomic layer", "definition": "As for the value before, at this site.", "eV": {"r²SCAN+rVV10": -0.17, "HSE06-D3(BJ)": -0.17, "rev-vdW-DF2": -0.15, "RPBE": -0.15}, "agreement": "The slab's 3 methods with dispersion agree on the sign, and span 0.02 eV, or 12% of r²SCAN+rVV10's value. RPBE, without dispersion, has the same sign as r²SCAN+rVV10."}, {"quantity": "segregation energy to the third atomic layer (between the dimer rows)", "definition": "As for the value before, at this site.", "eV": {"r²SCAN+rVV10": -0.01, "HSE06-D3(BJ)": 0.0, "rev-vdW-DF2": 0.02, "RPBE": 0.01}, "agreement": "The slab's 3 methods with dispersion lie on both sides of zero, and span 0.03 eV."}, {"quantity": "segregation energy to the third atomic layer (under a dimer row)", "definition": "As for the value before, at this site.", "eV": {"r²SCAN+rVV10": -0.16, "HSE06-D3(BJ)": -0.17, "rev-vdW-DF2": -0.16, "RPBE": -0.15}, "agreement": "The slab's 3 methods with dispersion agree on the sign, and span 0.01 eV, or 6% of r²SCAN+rVV10's value. RPBE, without dispersion, has the same sign as r²SCAN+rVV10."}, {"quantity": "segregation energy to the fourth atomic layer (between the dimer rows)", "definition": "As for the value before, at this site.", "eV": {"r²SCAN+rVV10": -0.02, "HSE06-D3(BJ)": 0.0, "rev-vdW-DF2": -0.02, "RPBE": -0.03}, "agreement": "The slab's 3 methods with dispersion span 0.02 eV."}, {"quantity": "segregation energy to the fourth atomic layer (under a dimer row)", "definition": "As for the value before, at this site.", "eV": {"r²SCAN+rVV10": -0.07, "HSE06-D3(BJ)": -0.08, "rev-vdW-DF2": -0.08, "RPBE": -0.08}, "agreement": "The slab's 3 methods with dispersion agree on the sign, and span 0.01 eV. RPBE, without dispersion, has the same sign as r²SCAN+rVV10."}, {"quantity": "segregation energy to the sixth atomic layer", "definition": "As for the value before, at this site.", "eV": {"r²SCAN+rVV10": 0.0, "HSE06-D3(BJ)": 0.0, "rev-vdW-DF2": -0.01, "RPBE": -0.01}, "agreement": "The slab's 3 methods with dispersion span 0.01 eV."}, {"quantity": "segregation energy to the top atomic layer, with that site's H gone to the gas as ½ H₂", "definition": "The energy of the slab with a bare As atom in its top layer and of half a H₂ molecule, less that of the wholly covered slab with the As atom in the ninth atomic layer.", "eV": {"r²SCAN+rVV10": -1.01, "HSE06-D3(BJ)": -1.09, "rev-vdW-DF2": -0.84, "RPBE": -0.97}, "agreement": "The slab's 3 methods with dispersion agree on the sign, and span 0.25 eV, or 25% of r²SCAN+rVV10's value. RPBE, without dispersion, has the same sign as r²SCAN+rVV10."}], "notes": ["In HSE06-D3(BJ) the total moment of 8 of the states doesn't fit the number of electrons, since levels are partly filled over the k-points. A state with a gap may lie lower in that method."], "states": {"about": "All of these are r²SCAN+rVV10's, unless a key names another method. An atom's number is its place in the cell, and a bonded neighbour is any atom within about 1.3 times the sum of the covalent radii, which at a saddle can be a mere contact. Bader's charges are left out where their basins were doubtful, and on a slab with covalent bonds between like atoms, where their signs can mislead. Löwdin's are on another scale, and are too positive by the electrons that their orbitals miss, as their mean shows. A slab's gap and edges are those of the whole thin slab at its k-points, surface states and underside included, so they aren't the material's own. Those points omit Γ, so they can overstate even the slab's gap, and serve only to compare states. Where a molecule has no bound empty level, its LUMO is a state of its box. The dipole is the whole cell's, and is positive where its positive end is on top.", "each": [{"state": "As in the top atomic layer", "formula": "Ge₁₁₁AsH₂₄", "forms_relaxed_by_dft": 1, "bonded_neighbours_Å": {"As6": "H135 1.51, Ge13 2.49, Ge12 2.49, Ge8 2.50"}, "loewdin_charges_e": {"As6": 0.16, "mean of all atoms": 0.03}, "gap_eV": {"r²SCAN+rVV10": 0.0, "HSE06-D3(BJ)": 0.0}, "dipole_e_Å": 0.39, "positions_Å": "As6 6.23 6.23 25.10; Ge8 8.00 8.00 25.19; Ge12 7.21 4.27 23.92; Ge13 4.27 7.21 23.91; H135 5.89 5.89 26.53"}, {"state": "As in the second atomic layer", "formula": "Ge₁₁₁AsH₂₄", "forms_relaxed_by_dft": 1, "bonded_neighbours_Å": {"As12": "Ge22 2.46, Ge4 2.48, Ge6 2.48, Ge20 2.58"}, "loewdin_charges_e": {"As12": 0.05, "mean of all atoms": 0.03}, "gap_eV": {"r²SCAN+rVV10": 0.0, "HSE06-D3(BJ)": 0.0}, "dipole_e_Å": 0.26, "positions_Å": "Ge4 9.07 3.41 25.24; Ge6 6.23 6.25 25.24; As12 7.19 4.37 23.94; Ge20 5.61 2.79 22.66; Ge22 8.54 5.71 22.38"}, {"state": "As in the third atomic layer (between the dimer rows)", "formula": "Ge₁₁₁AsH₂₄", "forms_relaxed_by_dft": 1, "bonded_neighbours_Å": {"As20": "Ge26 2.52, Ge27 2.53, Ge9 2.54, Ge12 2.54"}, "loewdin_charges_e": {"As20": 0.08, "mean of all atoms": 0.03}, "gap_eV": {"r²SCAN+rVV10": 0.0, "HSE06-D3(BJ)": 0.0}, "dipole_e_Å": 0.16, "positions_Å": "Ge9 4.11 1.28 23.99; Ge12 7.21 4.38 23.99; As20 5.66 2.83 22.70; Ge26 7.09 1.40 21.20; Ge27 4.22 4.26 21.20"}, {"state": "As in the third atomic layer (under a dimer row)", "formula": "Ge₁₁₁AsH₂₄", "forms_relaxed_by_dft": 1, "bonded_neighbours_Å": {"As22": "Ge30 2.47, Ge28 2.47, Ge14 2.47, Ge12 2.47"}, "loewdin_charges_e": {"As22": 0.09, "mean of all atoms": 0.03}, "gap_eV": {"r²SCAN+rVV10": 0.0, "HSE06-D3(BJ)": 0.0}, "dipole_e_Å": 0.22, "positions_Å": "Ge12 7.14 4.31 23.97; Ge14 9.83 7.00 23.97; As22 8.49 5.66 22.39; Ge28 9.93 4.21 21.00; Ge30 7.04 7.10 21.00"}, {"state": "As in the fourth atomic layer (between the dimer rows)", "formula": "Ge₁₁₁AsH₂₄", "forms_relaxed_by_dft": 1, "bonded_neighbours_Å": {"As27": "Ge38 2.52, Ge35 2.52, Ge20 2.53, Ge21 2.53"}, "loewdin_charges_e": {"As27": 0.06, "mean of all atoms": 0.03}, "gap_eV": {"r²SCAN+rVV10": 0.0, "HSE06-D3(BJ)": 0.0}, "dipole_e_Å": 0.15, "positions_Å": "Ge20 5.67 2.82 22.74; Ge21 2.81 5.67 22.74; As27 4.24 4.24 21.22; Ge35 2.83 2.83 19.68; Ge38 5.66 5.66 19.68"}, {"state": "As in the fourth atomic layer (under a dimer row)", "formula": "Ge₁₁₁AsH₂₄", "forms_relaxed_by_dft": 1, "bonded_neighbours_Å": {"As30": "Ge24 2.46, Ge22 2.46, Ge38 2.48, Ge40 2.48"}, "loewdin_charges_e": {"As30": 0.1, "mean of all atoms": 0.03}, "gap_eV": {"r²SCAN+rVV10": 0.0, "HSE06-D3(BJ)": 0.0}, "dipole_e_Å": 0.18, "positions_Å": "Ge22 8.51 5.64 22.43; Ge24 5.64 8.51 22.43; As30 7.07 7.07 21.03; Ge38 5.59 5.59 19.71; Ge40 8.55 8.55 19.71"}, {"state": "As in the sixth atomic layer", "formula": "Ge₁₁₁AsH₂₄", "forms_relaxed_by_dft": 1, "bonded_neighbours_Å": {"As44": "Ge52 2.48, Ge36 2.50, Ge38 2.50, Ge54 2.51"}, "loewdin_charges_e": {"As44": 0.08, "mean of all atoms": 0.03}, "gap_eV": {"r²SCAN+rVV10": 0.0, "HSE06-D3(BJ)": 0.0}, "dipole_e_Å": 0.07, "positions_Å": "Ge36 8.47 2.77 19.76; Ge38 5.59 5.64 19.76; As44 7.04 4.22 18.31; Ge52 5.63 2.80 16.84; Ge54 8.52 5.69 16.91"}, {"state": "As in the ninth atomic layer", "formula": "Ge₁₁₁AsH₂₄", "forms_relaxed_by_dft": 1, "bonded_neighbours_Å": {"As70": "Ge59 2.49, Ge76 2.50, Ge77 2.50, Ge62 2.52"}, "loewdin_charges_e": {"As70": 0.07, "mean of all atoms": 0.03}, "gap_eV": {"r²SCAN+rVV10": 0.0, "HSE06-D3(BJ)": 0.0}, "dipole_e_Å": -0.07, "positions_Å": "Ge59 4.21 4.21 15.47; Ge62 7.11 7.11 15.53; As70 5.67 5.67 14.07; Ge76 7.10 4.22 12.62; Ge77 4.22 7.10 12.62"}, {"state": "As in the top atomic layer, without that site's H", "formula": "Ge₁₁₁AsH₂₃", "forms_relaxed_by_dft": 1, "bonded_neighbours_Å": {"As6": "Ge12 2.48, Ge13 2.48, Ge8 2.52"}, "loewdin_charges_e": {"As6": -0.07, "mean of all atoms": 0.03}, "gap_eV": {"r²SCAN+rVV10": 0.96, "HSE06-D3(BJ)": 1.32}, "band_edges_from_the_vacuum_eV": {"r²SCAN+rVV10": {"highest_filled": -4.71, "lowest_empty": -3.74}, "HSE06-D3(BJ)": {"highest_filled": -4.85, "lowest_empty": -3.53}}, "dipole_e_Å": 0.02, "positions_Å": "As6 6.11 6.11 25.42; Ge8 7.88 7.88 25.17; Ge12 7.13 4.40 23.93; Ge13 4.40 7.13 23.93"}, {"state": "H₂ in the gas", "formula": "H₂", "bonded_neighbours_Å": {"H1": "H2 0.74"}, "loewdin_charges_e": {"H1": 0.04, "mean of all atoms": 0.04}, "homo_lumo_gap_eV": {"r²SCAN+rVV10": 10.91, "HSE06-D3(BJ)": 11.48}}]}, "run_times": ["r²SCAN+rVV10 relaxation in our DFT code, with the learned potential PET-MAD choosing the steps, 8 runs (136 atoms): 213 to 1,566 s each on 32 vCPUs (AMD EPYC, Intel Xeon).", "r²SCAN+rVV10 single point in our DFT code, with a search for lower electronic states, 8 runs (136 atoms): 170 to 737 s each on 32 vCPUs (AMD EPYC, AMD EPYC 9755, Intel Xeon).", "r²SCAN+rVV10 relaxation in our DFT code, with the learned potential PET-MAD choosing the steps (135 atoms): 153 s on 16 vCPUs (AMD EPYC).", "r²SCAN+rVV10 single point in our DFT code, with a search for lower electronic states (135 atoms): 1,058 s on 16 vCPUs (Intel Xeon).", "r²SCAN+rVV10 relaxation of a molecule in our DFT code, with the learned potential PET-MAD choosing the steps (2 atoms): 15 s on 8 vCPUs (AMD EPYC).", "r²SCAN+rVV10 single point of a molecule in our DFT code, with a search for lower electronic states (2 atoms): 18 s on 8 vCPUs (AMD EPYC).", "rev-vdW-DF2 single point in our DFT code, with a search for lower electronic states, 8 runs (136 atoms): 138 to 389 s each on 32 vCPUs (AMD EPYC, Intel Xeon).", "RPBE single point in our DFT code, with a search for lower electronic states, 8 runs (136 atoms): 130 to 440 s each on 32 vCPUs (AMD EPYC, Intel Xeon).", "HSE06-D3(BJ) single point in our DFT code, with a search for lower electronic states, 9 runs (135 to 136 atoms): 36 to 49 s each on one H100.", "rev-vdW-DF2 single point in our DFT code, with a search for lower electronic states (135 atoms): 813 s on 16 vCPUs (Intel Xeon).", "RPBE single point in our DFT code, with a search for lower electronic states (135 atoms): 568 s on 16 vCPUs (Intel Xeon).", "rev-vdW-DF2 single point of a molecule in our DFT code, with a search for lower electronic states (2 atoms): 9 s on 8 vCPUs (AMD EPYC).", "RPBE single point of a molecule in our DFT code, with a search for lower electronic states (2 atoms): 6 s on 8 vCPUs (AMD EPYC).", "HSE06-D3(BJ) single point of a molecule in our DFT code, with a search for lower electronic states (2 atoms): 9 s on 8 vCPUs (AMD EPYC).", "ωB97M-V single point of a molecule in our DFT code, with a search for lower electronic states (2 atoms): 22 s on 8 vCPUs (AMD EPYC)."]}